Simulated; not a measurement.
{"formula": "MgCO3·3H2O", "space_group": "P2_1/c", "property": "orbital make-up of the electronic states", "method": {"name": "r²SCAN+rVV10, with Löwdin's projections of the states", "program": "our DFT code", "known_error": "In our tests on 61 crystals, our DFT code and VASP agreed within 0.05 eV on a centre and 1 point on a share nine times in ten, but another choice of orbitals often changes a share by 10 to 60% of itself, and typically moves a centre by 0.1 eV, or by 0.3 for an early metal's d and 0.7 for a metal's p."}, "notes": ["Our DFT code projects the states on free atoms' orbitals, made orthogonal by Löwdin's method, and our own script averages over energy, so counts and shares are approximate.", "A shell's centre is the mean energy of the middle 80% of its filled states, over all its element's atoms, and its marks are the means around their 10% and 90% points. Its count includes its share of the bonds, so a formally empty shell has one too.", "What a shell has below the lowest energy that is counted, as in the 2s bands of N, O and F, is left out, so its count can be short.", "Energies are from the valence-band top, and states are counted down to −12 eV. A shell may have gaps between its marks, so its centre is a mean and needn't be a level. Weight in a distant band can pull a mark far out, and the centre too.", "The shares of the highest filled and the lowest empty state are means over any states that are degenerate with them. Those within 0.3 eV can differ, since a flatter band nearby can outweigh that state.", "The remaining notes are on the crystal's structure and ground state.", "The gap in r²SCAN+rVV10 is typically 20 to 30% too narrow, by our tests."], "caution": "Some of these results are doubtful; see the notes after them.", "values": {"filled_shells": {"H 1s": {"electrons_per_atom": 0.4, "centre_eV": -6.71, "lower_mark_eV": -7.8, "upper_mark_eV": -3.9}, "C 2p": {"electrons_per_atom": 1.4, "centre_eV": -5.44, "lower_mark_eV": -6.5, "upper_mark_eV": -4.5}, "O 2p": {"electrons_per_atom": 5.0, "centre_eV": -3.21, "lower_mark_eV": -7.2, "upper_mark_eV": -0.6}}, "shares_within_0.3_eV_of_the_valence_band_top_percent": {"O 2p": 98, "the rest": 1}, "shares_within_0.3_eV_of_the_conduction_band_bottom_percent": {"H 1s": 38, "O 2p": 3, "C 2p": 1, "the rest": 59}, "shares_of_the_highest_filled_state_percent": {"O 2p": 99, "the rest": 1}, "shares_of_the_lowest_empty_state_percent": {"H 1s": 37, "O 2p": 1, "the rest": 61}}, "structure": {"cell": {"a": 7.557, "b": 5.342, "c": 13.88, "beta": 121.47}, "sites": [["Mg", "4e", 0.1099, 0.0785, 0.352], ["H", "4e", 0.1791, 0.6309, 0.0818], ["H", "4e", 0.2838, 0.5804, 0.2122], ["H", "4e", 0.3838, 0.1657, 0.2024], ["H", "4e", 0.3663, 0.1188, 0.085], ["H", "4e", 0.4225, 0.5796, 0.8333], ["H", "4e", 0.4913, 0.1693, 0.3992], ["C", "4e", 0.1794, 0.6278, 0.4125], ["O", "4e", 0.0734, 0.6944, 0.3082], ["O", "4e", 0.153, 0.5689, 0.1398], ["O", "4e", 0.2128, 0.1002, 0.9436], ["O", "4e", 0.2528, 0.6907, 0.9849], ["O", "4e", 0.3685, 0.0877, 0.3363], ["O", "4e", 0.4651, 0.148, 0.1667]], "relaxed_in": "r²SCAN+rVV10", "starting_structure": "a measured one from the Crystallography Open Database"}, "ground_state": {"method": "r²SCAN+rVV10", "program": "our DFT code", "energy_above_hull_meV_per_atom": 12, "magnetic_order": "none"}, "notes_on_the_results": {"notes": ["The rest of the states lies in shells that aren't named, such as most elements' outer s, or in no orbital, as between the atoms. At the conduction-band bottom it is so large that the named shells are a poor description. Most metals' empty p shells aren't projected on, so their neighbours' counts and shares take in part of that weight."]}, "run_times": {"this_property": ["Our DFT code, r²SCAN+rVV10 single point with density of states (56 atoms, 60 k-points, 440-point k-mesh for the density of states): 86 s on 16 vCPUs (AMD EPYC)."]}}